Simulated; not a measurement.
{"formula": "AuGa4S7", "space_group": "Pmn2_1", "property": "electric field gradients and quadrupole couplings", "method": {"name": "r²SCAN+rVV10", "program": "dft", "known_error": "These runs use the DFT code's usual PAW data, as the ground state did."}, "notes": ["The gradients are for atoms at rest. Vzz is the tensor's principal value of largest size. A coupling is the size of eQVzz/h, for the isotope's tabulated quadrupole moment Q (Stone, IAEA, INDC(NDS)-0833, 2021). A site's number counts its element's sites in the structure's order.", "Spin–orbit coupling is left out, which can move the gradients at and beside Au. In our tests it moved some heavy elements' by next to nothing, and Bi's in Bi₂Se₃ by over half.", "The gradients are those of the magnetic state, whose order, uneven filling of the orbitals or slight distortion can give a site a gradient or an asymmetry that the structure's symmetry forbids. Where it makes a site's atoms differ, the largest is given. An NQR line leaves out the hyperfine field of that order, which would split it.", "The remaining notes are on the crystal's structure and ground state.", "r²SCAN+rVV10 can choose the wrong magnetic order, or give one to a crystal that really has none."], "caution": "Some of these results are doubtful; see the notes after them.", "values": {"sites": {"Au": {"Vzz_1e21_V_per_m2": -32.1, "asymmetry": 0.9, "Vzz_axis": "along b (towards a neighbouring S)", "isotope": "197Au", "quadrupole_coupling_size_MHz": 425, "highest_NQR_line_MHz": 240}, "Ga1": {"Vzz_1e21_V_per_m2": -6.04, "asymmetry": 0.35, "isotope": "69Ga", "quadrupole_coupling_size_MHz": 25.0, "highest_NQR_line_MHz": 12.7}, "Ga2": {"Vzz_1e21_V_per_m2": 3.85, "asymmetry": 0.95, "isotope": "69Ga", "quadrupole_coupling_size_MHz": 15.9, "highest_NQR_line_MHz": 9.08}, "S1": {"Vzz_1e21_V_per_m2": -9.35, "asymmetry": 0.34, "isotope": "33S", "quadrupole_coupling_size_MHz": 15.7, "highest_NQR_line_MHz": 7.99}, "S2": {"Vzz_1e21_V_per_m2": -11.9, "asymmetry": 0.59, "isotope": "33S", "quadrupole_coupling_size_MHz": 19.9, "highest_NQR_line_MHz": 10.5}, "S3": {"Vzz_1e21_V_per_m2": -11.6, "asymmetry": 0.42, "isotope": "33S", "quadrupole_coupling_size_MHz": 19.5, "highest_NQR_line_MHz": 10.0}, "S4": {"Vzz_1e21_V_per_m2": -10.2, "asymmetry": 0.16, "isotope": "33S", "quadrupole_coupling_size_MHz": 17.1, "highest_NQR_line_MHz": 8.6}}}, "structure": {"cell": {"a": 14.37, "b": 6.581, "c": 6.122}, "sites": [["Au", "2a", 0, 0.1443, 0], ["Ga", "4b", 0.1284, 0.6692, 0.1243], ["Ga", "4b", 0.2453, 0.8288, 0.6], ["S", "2a", 0, 0.7921, 0.9485], ["S", "4b", 0.119, 0.6658, 0.4853], ["S", "4b", 0.1334, 0.3538, 0.9606], ["S", "4b", 0.244, 0.1607, 0.4784]], "relaxed_in": "r²SCAN+rVV10", "starting_structure": "a calculated one from the Alexandria database"}, "ground_state": {"method": "r²SCAN+rVV10", "program": "dft", "energy_above_hull_meV_per_atom": 133, "magnetic_order": "antiferromagnetic"}, "notes_on_the_results": {"notes": ["By Löwdin's projections in the DFT code, Au's d orbitals hold 9.59 electrons, and dxy + dx²−y² − (dxz + dyz)/2 − dz² is +0.15, with z along the axis of Vzz. These counts move charge from anions to cations, so they compare only between sites with like neighbours, and to about 0.03 electron. A positive imbalance makes Vzz more positive, but uneven p orbitals, which aren't counted, often outweigh it.", "The gradient at Au is less sure than the known error says. Those of linear gold(I) were 11 to 38% too small, and those of square-planar gold(III) up to 1.9 mm/s off, most of all where the measured one is near zero.", "Where the asymmetry is near 1, Vzz's sign and axis say little.", "The remaining notes are on the crystal's structure and ground state.", "The ground state's band edges weren't searched for again with spin–orbit coupling, so its gap with that may be too wide.", "In r²SCAN+rVV10, a gap as narrow as this crystal's is often half the real one, or less."]}, "run_times": {"this_property": ["r²SCAN+rVV10 single point with electric field gradients (48 atoms, 84 k-points, spin-polarised): 4.0 min on 16 vCPUs (Intel Xeon).", "r²SCAN+rVV10 single point (48 atoms, 84 k-points, spin-polarised): 7.2 min on 16 vCPUs (AMD EPYC).", "Together these used 3.0 vCPU-hours."]}}